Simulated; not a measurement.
{"formula": "V5Te8", "space_group": "P-3m1", "property": "magnetic ground state among collinear orders", "method": {"name": "r²SCAN+rVV10", "program": "dft", "known_error": "On metals of V to Ni other than oxides and halides in our tests, it told rightly whether a magnet has a net moment or is an antiferromagnet in 82 of 96, made strong magnets' net moments 14% too large on average, and gave moments to 13 of 22 that have no magnetic order. Its competing phases and elements may have used any of our builds. Put on one zero, their energies agreed within 0.13 meV per atom in nine of ten, but about one magnetic run in fifty ended in another state."}, "notes": ["The moments are spins alone, and a site's is that within a sphere whose radius is about 0.4 of its atom's shortest bond.", "A label such as V1 counts that element's sites, in the structure's order.", "The values with spin–orbit coupling rest on a further run, with no atom moved and the spins started along c. All the others leave it out.", "The polarisation is averaged over about 0.1 eV.", "Moments that are too large can reverse the polarisation's sign, as they do in iron.", "In our tests, without rVV10, r²SCAN made most magnetic metals' net moments too large, a few by over half. A weak moment can be several times too large, and even a large one may not be real.", "r²SCAN's large moments on V made several metals' volumes over 5% too large in our tests."], "caution": "Some of these results are doubtful; see the notes after them.", "values": {"magnetic_order": "ferromagnetic", "kind_of_order_is_decided_in_this_method": true, "net_moment_μB_per_formula_unit": 9.24, "magnetisation_T": 0.33, "site_moments_μB": {"V1": 2.01, "V2": 2.07, "V3": 1.96, "Te1": -0.18, "Te2": -0.17}, "spin_polarisation_at_fermi_level_percent": 84, "with_spin_orbit": {"sizes_of_spin_moments_μB": {"V": {"from": 1.98, "to": 2.09}, "Te": 0.17}, "net_spin_moment_μB_per_formula_unit": 9.38}, "without_it_on_the_same_k_points": {"sizes_of_spin_moments_μB": {"V": {"from": 1.97, "to": 2.09}, "Te": 0.17}, "net_spin_moment_μB_per_formula_unit": 9.31}, "list_of_orders": [{"order": "parallel spins", "energy_meV_per_magnetic_atom": 0}, {"order": "spins opposed in none of the V1–V2 pairs at 3.13 Å, 1/3 of the V1–V3 pairs at 3.88 Å, 2/3 of the V3–V3 pairs at 3.88 Å and 1/3 of the V2–V3 pairs at 4.99 Å", "energy_meV_per_magnetic_atom": 28}, {"order": "spins opposed in none of the V1–V2 pairs at 3.13 Å, 1/3 of the V1–V3 pairs at 3.88 Å, 1/3 of the V3–V3 pairs at 3.88 Å and 1/3 of the V2–V3 pairs at 4.99 Å", "energy_meV_per_magnetic_atom": 33}, {"order": "spins opposed in all of the V1–V2 pairs at 3.13 Å, all of the V1–V3 pairs at 3.88 Å, none of the V3–V3 pairs at 3.88 Å and none of the V2–V3 pairs at 4.99 Å", "energy_meV_per_magnetic_atom": 40}]}, "structure": {"cell": {"a": 7.76, "c": 6.268}, "sites": [["V", "1a", 0, 0, 0], ["V", "1b", 0, 0, 0.5], ["V", "3e", 0.5, 0, 0], ["Te", "2d", "1/3", "2/3", 0.2515], ["Te", "6i", 0.1682, 0.8318, 0.7461]], "relaxed_in": "r²SCAN+rVV10", "starting_structure": "a guess, made by putting other elements into another crystal's structure, and relaxing or resizing it with learned potentials"}, "ground_state": {"method": "r²SCAN+rVV10", "program": "dft", "energy_above_hull_meV_per_atom": 57}, "notes_on_the_results": {"notes": ["By their coarse meshes of k-points, the list's energies can be several meV off.", "The search of magnetic orders also led to another form, with space group C2/m and 25.16 Å³ per atom, which is 3 meV per atom lower. That form is ferromagnetic, with moments of up to 2.06 μB within atomic spheres.", "Another structure of this formula, one from the Materials Project in space group C2/m, lies 40 meV per atom below the crystal.", "This is the lowest state, but for one that is told of below, found from 11 collinear starts. The list's distances and energies, per V, are from rougher runs with fewer k-points, on the structure relaxed from parallel spins. With the two compared states relaxed and with the full k-points, the best other state lies 16.4 meV per V higher. The list leaves out further states, from +38 up.", "The best other state, which lay at +28 meV per V in the rougher runs, has relaxed into a structure that differs from the ground state's by a strain of up to 2.7% and shifts of up to 0.04 Å. A start with parallel spins that is relaxed from there ends in another form, 3 meV per atom below the one whose results are given here. So the difference between the orders holds a change of structure, and isn't only a coupling of the spins."]}}